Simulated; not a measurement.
{"formula": "RbCuPu2Se4", "space_group": "Cmcm", "property": "refractive index and optical absorption", "method": {"name": "r²SCAN+rVV10 by independent particles, moved to HSE06's gap, without excitons, local fields, phonons or spin–orbit coupling", "program": "dft", "known_error": "We have no test on magnets, and in our tests on 54 other crystals with direct gaps over 1.2 eV, it missed the refractive index measured below the gap by 3% on average."}, "notes": ["Spin–orbit coupling, which is left out, splits a partly filled f shell, and may change the gap and this spectrum markedly.", "The onsets share the error of HSE06's gap. We have no test on such magnets, and in our tests on four magnetic dioxides of actinides HSE06 missed the measured gap by 0.3 eV on average.", "The remaining notes are on the crystal's structure and ground state.", "A partly filled 5f shell has several states in r²SCAN, and a calculation can end in one that is up to 0.1 eV per atom above the lowest, with another gap and another ranking of the magnetic orders.", "r²SCAN puts the filled 5f levels of plutonium too high and the empty ones too low, so the real gap may be much wider than r²SCAN's.", "r²SCAN+rVV10 can choose the wrong magnetic order, or give one to a crystal that really has none."], "caution": "Some of these results are doubtful; see the notes after them.", "structure": {"cell": {"a": 4.168, "b": 14.552, "c": 14.318}, "sites": [["Rb", "4c", 0, 0.1088, 0.25], ["Cu", "4c", 0, 0.8389, 0.25], ["Pu", "8f", 0, 0.3671, 0.0604], ["Se", "4a", 0, 0, 0], ["Se", "4c", 0, 0.4303, 0.25], ["Se", "8f", 0, 0.2606, 0.613]], "relaxed_in": "r²SCAN+rVV10", "starting_structure": "a calculated one from the Alexandria database"}, "values": {"refractive_index_at_long_wavelengths": 2.69, "electronic_permittivity": 7.22, "refractive_index_at_589_nm": 2.77, "refractive_index_at_589_nm_by_polarisation": {"along a": 2.8, "along b": 2.66, "along c": 2.87}, "birefringence_at_long_wavelengths": 0.151, "birefringence_at_589_nm": 0.215, "abbe_number": null, "onset_of_direct_absorption_at_1_per_μm_eV": 1.42, "onset_above_band_gap_eV": 0.03, "onset_of_direct_absorption_at_10_per_μm_eV": 2.02, "direct_absorption_at_589_nm_per_μm": 20, "efficiency_of_an_ideal_solar_cell_0.5_μm_thick_by_direct_absorption_percent": 32.4}, "ground_state": {"method": "r²SCAN+rVV10", "program": "dft", "energy_above_hull_meV_per_atom": 0, "magnetic_order": "antiferromagnetic", "kind_of_order_is_decided_in_this_method": false}, "notes_on_the_results": {"notes": ["Every transition is moved up by 0.92 eV, which makes the least direct gap 1.39 eV, as in HSE06. That is also its band gap.", "The transition across r²SCAN+rVV10's least direct gap is weak: its Kane energy 2|p|²/m is 0.02 eV, as a mean over polarisations (0.00 along a, 0.00 along b and 0.07 along c). The first transition at that point whose mean Kane energy is 1 eV or more lies 2.15 eV higher.", "Some polarisation reaches 1 per μm at 1.39 eV, and at 1.54 eV all of them do, a spread of 0.16 eV. By axis, it is first reached at 1.54 eV along a, 1.43 eV along b and 1.39 eV along c.", "Up to 8 eV, the mean ε₂, smoothed by 0.1 eV, has peaks of 3.4 at 2.1 eV, 5.8 at 3.9 eV and 6.4 at 4.6 eV.", "Light of 589 nm lies above the direct gap, so the index there is the real part of a complex one, which we haven't tested and which can change fast with the wavelength. The mean index doesn't rise from 656 nm to 486, where it is 2.80 and 2.46, so it has no Abbe number.", "The mean indices, the absorption, its onsets and the efficiency are from n and k averaged over the three principal polarisations, whose permittivities are the eigenvalues of the complex tensor. The electronic permittivity is the mean of those eigenvalues in the static limit, and so needn't be the mean index squared. At 589 nm the three polarisations have indices of 2.66, 2.80 and 2.87, and coefficients 4πk/λ of 5.8, 43 and 12 per μm. Where the polarisations differ much, a real film or powder can be far from their mean, depending on its grains' size and orientation.", "Sunlight (AM1.5G) offers 33.4 mA/cm² above the band gap of 1.39 eV, of which a film 500 nm thick on a mirror, with no reflection at its front, absorbs 32.3. With only the radiative loss of a perfect absorber with that gap, a film's efficiency would be 32.4%. That is as uncertain as the absorption near the edge.", "The shift exceeds the gap that it corrects, so the strength of the absorption near the edge is uncertain. Where that absorption is strong, the index is uncertain too, even at long wavelengths. In a magnet one shift for all transitions is crude, and those within an ion's own shell, which colour many such crystals, are missing. With Pu, spin–orbit coupling could lower the edge by anything from almost nothing to about 1.2 eV, and no value from this spectrum is corrected for that. If p, d or f levels of Pu form a band edge, spin–orbit coupling mixes them, which can brighten a weak or forbidden transition, though not one that parity forbids, and can shrink the spread between polarisations. r²SCAN+rVV10 misplaces the f levels of Pu, so the transitions from or to them are unreliable.", "The remaining notes are on the crystal's structure and ground state.", "The ground state's moments on plutonium are the spins alone, without the orbital moments that spin–orbit coupling brings. The real moments on plutonium, and their order, may be quite different, or they may vanish.", "The ground state's band edges weren't searched for again with spin–orbit coupling, so its gap with that may be too wide."]}, "run_times": {"this_property": ["HSE06 single point with band energies, 2 runs (32 atoms, 6 k-points, bands at 8 k-points, spin-polarised): 34 to 56 min each on 32 vCPUs (Intel Xeon).", "PBEsol+U single point, 2 runs (32 atoms, 4 k-points, spin-polarised): 3.1 to 3.5 min each on 4 vCPUs (Intel Xeon).", "PBEsol+U search for the lowest filling of the orbitals (32 atoms, 4 k-points, spin-polarised, light settings): 5.6 min on 16 vCPUs (Intel Xeon).", "r²SCAN+rVV10 single point with independent-particle optics, 2 runs (32 atoms, 48 k-points, spin-polarised): 5.7 min (1 k-point for the optics, 137 empty bands) and 2.1 h (251 empty bands, k·p interpolation between the k-points) on 16 vCPUs (Intel Xeon).", "Together these used 85 vCPU-hours."]}}